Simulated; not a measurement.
{"material": "amorphous Zn₅₁Ge₃₀W₁₉ oxide", "nominal_atomic_percent": {"Ge": 11.19, "O": 62.69, "W": 7.09, "Zn": 19.03}, "how_its_cells_were_made": "The learned potential PET-MAD-S 1.6 cooled 6 melts of about 99 atoms (starting temperature 3000 to 3400 K) at 65 to 75 K/ps, with its pressure corrected to DFT's, to 45% of their starting temperature, and then to 300 K in a few ps. VASP, in r²SCAN+rVV10 without spin, then relaxed each glass's atoms and volume at 0 K. Springs kept the hot anions from pairing. So fast a quench leaves more disorder than a real glass has, and the composition may really crystallise or unmix.", "cells": 6, "density": {"method": "The volume that VASP's r²SCAN+rVV10 gave after the learned potential's quench.", "known_error": "It was 4% from the measured density (root mean square) in 45 oxide glasses and dense films.", "g_per_cm3": 5.59}, "thermal_conductivity": {"method": "Calculated by the harmonic theory of Allen and Feldman, in r²SCAN+rVV10 without spin, by our plane-wave PAW DFT code. That relaxed each cell's atoms again at its volume, to 0.003 eV/Å, and found its force constants by perturbation theory, at 500 eV and Γ. They were interpolated to 4×4×4 wavevectors, with the long-ranged forces of the Born charges. A mode's diffusivity sums its couplings to the others by the heat flux, and we gave that sum's delta function a Gaussian's standard deviation of 0.98 to 1 meV, which is four spacings of the lower half of the modes. The modes have Bose–Einstein statistics, and the structure is frozen at every temperature. Anharmonicity, the long free paths of sound waves, any electrons' heat and a film's interfaces are left out.", "known_error": "It usually reads low, and it failed its check on films. For about 55 bulk oxide glasses at room temperature, it gave a median 0.8 of the measured value, and 0.65 to 1.1 for eight in ten. About a quarter of those were measured as diffusivities, which we multiplied by our own heat capacities. For 19 oxide and nitride films the median was 0.8 too, but that range was 0.5 to 1.6, and it predicted the changes between one laboratory's films no better than assuming none. In–Zn and In–Ga–Zn oxides read 0.45 to 0.75, and no oxide of Hf or Zr could be checked. Other temperatures are nearly unchecked, and the cold values can be much lower still, as Si₃N₄'s was at 100 K.", "numerical_tests": "In tests on three to fourteen oxide cells each, other k-points, a higher cutoff or HSE06 moved the value at 300 K by under 2%. Twice the atoms moved Al₂O₃'s by 2%, and SiO₂'s by −1 ± 8%. VASP's force constants, with our own sum, agreed within 3% in two cells.", "at_300_k_w_per_m_k": 0.639, "its_standard_error_over_the_cells": 0.02, "by_cell_at_300_k_w_per_m_k": {"1": 0.629, "2": 0.627, "3": 0.62, "4": 0.64, "5": 0.717, "6": 0.601}, "thermal_diffusivity_at_300_k_mm2_per_s": 0.268, "by_temperature_w_per_m_k": {"100 K": 0.394, "150 K": 0.497, "200 K": 0.562, "250 K": 0.607, "300 K": 0.639, "400 K": 0.681, "500 K": 0.706, "600 K": 0.721}}, "minimum_thermal_conductivity": {"method": "Cahill and Pohl's formula, for comparison, with the speeds of sound from Voigt's averages of VASP's r²SCAN+rVV10 elastic constants. For those a learned potential proposed how the ions follow a strain.", "known_error": "For about 75 oxides and nitrides, the value at 300 K was a median 1.0 times the measured one, and 0.7 to 1.6 for eight in ten. Such cells' Young's moduli average about a fifth under the measured ones, so the speeds are probably a tenth low.", "longitudinal_and_transverse_speeds_km_per_s": [4.13, 2.18], "at_300_k_w_per_m_k": 0.79, "at_high_temperature_w_per_m_k": 0.86}, "thermodynamics": {"method": "Our harmonic sums over the same r²SCAN+rVV10 modes of our DFT code, at constant volume.", "known_error": "They weren't checked against measurements. They leave out anharmonicity, expansion, the glass transition and the configurational entropy.", "heat_capacity_j_per_g_k": {"100 K": 0.201, "150 K": 0.283, "200 K": 0.344, "250 K": 0.391, "300 K": 0.426, "400 K": 0.474, "500 K": 0.503, "600 K": 0.521}, "vibrational_entropy_at_300_k_j_per_k_and_mole_of_atoms": 21.6, "zero_point_energy_mev_per_atom": 69.9}, "vibrations": {"method": "Our sums over the same harmonic r²SCAN+rVV10 modes and Allen–Feldman diffusivities of our DFT code, with the cells pooled. A participation ratio is 1 where all atoms share a mode's energy equally.", "known_error": "They weren't checked against measurements. In four cells of various glasses, VASP's wavenumbers agreed within about 5 cm⁻¹ (root mean square). So small a cell describes the lowest band poorly, and overstates a localised mode's participation ratio.", "columns": ["per cent of the modes", "their mean diffusivity in mm²/s", "per cent of the conductivity at 300 K", "their mean participation ratio at Γ", "per cent of the infrared intensity at Γ, by the Born charges of every cell"], "by_wavenumber_per_cm": {"0 to 100": [12.4, 0.465, 28.7, 0.29, 1.2], "100 to 200": [20.6, 0.336, 33.2, 0.38, 5.1], "200 to 300": [16.4, 0.247, 18.1, 0.4, 9.7], "300 to 400": [12.7, 0.17, 8.7, 0.31, 9.5], "400 to 500": [9.5, 0.129, 4.2, 0.18, 11.4], "500 to 600": [7.1, 0.103, 2.2, 0.12, 10.2], "600 to 700": [3.1, 0.092, 0.7, 0.06, 9.7], "700 to 800": [7.8, 0.161, 2.3, 0.13, 25.5], "800 to 900": [6.6, 0.169, 1.7, 0.13, 12.5], "900 to 1000": [3.4, 0.089, 0.4, 0.06, 4.7], "1000 to 1100": [0.4, 0.018, 0.0, 0.03, 0.4]}}, "dielectric_response": {"method": "Perturbation theory in r²SCAN+rVV10 by our DFT code, on a shifted 2×2×2 mesh, with the ions' part from the harmonic modes at Γ. One soft mode can dominate that part in a cell, so these are medians over every cell.", "known_error": "These weren't themselves checked against measurements. In 356 oxide cells both constants were a median 2% above those of a method in VASP, whose static constant erred by about 25% against measured oxides. That one was 1.6 to 1.8 times too high for five of nine films with much La or Zr, and only 0.4 to 0.6 of the four highest measured constants, those of Nb₂O₅, SrTa₂O₆, LaLuO₃ and a bismuth borate.", "electronic_dielectric_constant": 3.61, "static_dielectric_constant": 11.5, "mean_born_charges_e": {"Ge": 3.46, "O": -1.87, "W": 4.97, "Zn": 2.31}}, "run_times": ["r²SCAN+rVV10 relaxation, perturbation theory with a field and Allen–Feldman sums in our DFT code, 6 runs (97 to 99 atoms): 514 to 659 s each on 16 vCPUs (AMD EPYC)."]}